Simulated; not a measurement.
{"formula": "Ba4Mn3TiO12", "space_group": "R-3m", "property": "magnetic ordering temperature, exchange couplings and magnons", "method": {"name": "r²SCAN linear response, with a classical Monte Carlo", "program": "The DFT code and UppASD 6.0.2"}, "notes": ["These values belong to the calculated collinear order, which may well not be the real one, and another order would have others.", "The spins are turned slightly, with all the electrons free to relax, and the energy is mapped on E = −Σ J e·e over pairs of unit vectors, so a positive J favours parallel spins.", "The response leaves out the U with which the crystal was relaxed.", "The model leaves out anisotropy, which can hold a collinear order against a small gain.", "The Curie–Weiss temperature is much rougher than an ordering temperature, and can have the wrong sign where couplings compete.", "A coupling's neighbours are the number of such pairs that an atom of its first site has, on average.", "With the same couplings, quantum spins S would have mean-field and Curie–Weiss temperatures (S + 1)/S times as large as these classical ones.", "An element's sites are numbered as they come in the structure.", "The remaining notes are on the crystal's structure and ground state.", "In our tests on oxides, the gap in r²SCAN with a U missed measured ones by 0.5 eV on average, and was about as often too wide as too narrow.", "r²SCAN+U can choose the wrong magnetic order, or give one to a crystal that really has none."], "caution": "Some of these results are doubtful; see the notes after them.", "values": {"neel_temperature_K": null, "mean_field_temperature_K": 183, "curie_weiss_temperature_K": -217, "model_keeps_the_order": false, "magnon_bandwidth_meV": null, "mean_spins_with_what_they_induce_μB": {"Mn1": 2.91, "Mn2": 2.94}, "chief_couplings": [{"pair": "Mn1–Mn2", "distance_Å": 2.5, "neighbours": 2, "spins": "opposed", "J_meV": -29.6}, {"pair": "Mn2–Mn2", "distance_Å": 5.37, "neighbours": 3, "spins": "opposed", "J_meV": -5.6}, {"pair": "Mn2–Mn2", "distance_Å": 5.67, "neighbours": 6, "spins": "parallel", "J_meV": -1.1}]}, "structure": {"cell": {"a": 5.667, "c": 27.799}, "sites": [["Ba", "6c", 0, 0, 0.2125], ["Ba", "6c", 0, 0, 0.3729], ["Mn", "3a", 0, 0, 0], ["Mn", "6c", 0, 0, 0.0901], ["Ti", "3b", 0, 0, 0.5], ["O", "18h", 0.1471, 0.8529, 0.956], ["O", "18h", 0.1662, 0.8338, 0.1263]], "relaxed_in": "r²SCAN+U (U = 1.7 eV on Mn and 1.4 eV on Ti)", "starting_structure": "a guess, made by putting other elements into another crystal's structure, and relaxing or resizing it with learned potentials"}, "ground_state": {"method": "r²SCAN+U", "program": "dft", "energy_above_hull_meV_per_atom": 0, "magnetic_order": "antiferromagnetic"}, "notes_on_the_results": {"notes": ["In this calculation it is an insulator.", "All of one atom's couplings add up to: Mn1 +56.8, Mn2 +41.0 meV. In such a sum each counts as positive where it favours this order. The model fades them out between 7 and 14 Å, and each sum is of the faded ones, though the chief couplings are given whole. In the model, parallel spins lie 51 meV per spin above this order, with the structure held.", "Cooled in UppASD, the model ends in a spiral or canted state, 0.10 meV per spin below this order. That gain is 0.4% of the cooled state's energy. In that state the Mn2–Mn2 pairs at 5.37 Å that are opposed in this order have a mean cosine of −0.81, and the Mn2–Mn2 pairs at 5.67 Å that are parallel in this order have a mean cosine of +0.47.", "In a classical Monte Carlo (UppASD) the cooled state orders at 23 K, against 183 K in mean field. Since that state isn't the collinear order that was calculated, only the mean-field figure, which is nearly the same for both, is given as a value. Many other orders have almost the same energy, and the order in which the simulated sample began may only be frozen in, so the Monte Carlo's figure is an upper bound.", "The response is on a k-mesh of 49 points, with a smearing of 0.05 eV.", "For Cr, Mn, Fe and Ni, r²SCAN's couplings are usually too strong (judging by Alaei et al., arXiv:2504.15764). Classical spins order too low, which partly hides that in the temperature."]}, "run_times": {"this_property": ["r²SCAN single point (40 atoms, 49 k-points, spin-polarised, light settings): 14 s on 16 vCPUs (AMD EPYC).", "r²SCAN single point with exchange couplings (40 atoms, 49 k-points, spin-polarised): 6.4 min on 16 vCPUs (Intel Xeon).", "UppASD, classical Heisenberg Monte Carlo temperature scan with the model's ground state (6 spins and 384 couplings per cell, supercells of some thousands of spins): 4.6 min on 2 vCPUs (AMD EPYC).", "Together these used 1.9 vCPU-hours."]}}